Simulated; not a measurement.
{"formula": "Ba2TmCu4O8", "space_group": "Cmmm", "property": "magnetic moments under pressure", "method": {"name": "r²SCAN, from cells of slightly less and more volume with the shape and atoms relaxed, at 0 K", "program": "our DFT code", "known_error": "In our tests of r²SCAN on three strongly magnetic metals, the net moment's fall with pressure was within 12% of the measured one in two of them, but three times too small in YFe₂, and in 29 crystals whose d ln m/d ln V was 1 or more, another meta-GGA found no magnetic order in half, and typically differed by a factor of two in the rest; none of those tests used our PAW files with 4f in the core."}, "notes": ["The remaining notes are on the crystal's structure and ground state.", "Tm is calculated as trivalent, with its 4f electrons held in the core, so their moment and levels are left out. Its PAW file is pslibrary's, regenerated with an added f projector that was set by agreement with VASP.", "Without a U, r²SCAN can turn an insulating oxide or halide with moments into a metal.", "r²SCAN can give a metal moments that are too large, or that the real one lacks, and can choose the wrong order."], "values": {"log_moment_slope_with_log_volume": 0.24, "hydrostatic_bulk_modulus_GPa": 111}, "structure": {"cell": {"a": 3.842, "b": 27.057, "c": 3.833}, "sites": [["Ba", "4i", 0, 0.1346, 0], ["Tm", "2a", 0, 0, 0], ["Cu", "4j", 0, 0.2873, 0.5], ["Cu", "4j", 0, 0.4404, 0.5], ["O", "4i", 0, 0.4487, 0], ["O", "4j", 0, 0.0511, 0.5], ["O", "4j", 0, 0.2181, 0.5], ["O", "4j", 0, 0.3546, 0.5]], "relaxed_in": "r²SCAN", "starting_structure": "a calculated one from the Materials Project"}, "ground_state": {"method": "r²SCAN", "program": "our DFT code", "energy_above_hull_meV_per_atom": 0, "magnetic_order_without_4f_moments": "antiferromagnetic"}, "notes_on_the_results": {"notes": ["With 2% less and more volume (steps of 0.02 in ln V), and the shape and atoms relaxed, in the same magnetic order, the pressure changes by +2.38 and −2.05 GPa, which is a bulk modulus of 111 GPa. Each 1% of volume changes a by 0.09%, b by 0.57% and c by 0.34%.", "The integral of the spin density's size, which is 0.09 μB per atom, changes by −0.25% when squeezed and by +0.69% when stretched, so d ln m/d ln V is 0.24."]}, "run_times": {"this_property": ["Our DFT code, r²SCAN relaxation in a fixed cell, 9 runs (30 atoms, 243 k-points, spin-polarised): from 2.8 min (4 steps) to 3.8 min (3 steps) on 16 vCPUs, summing to 29 min."]}}